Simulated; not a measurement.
{"formula": "Ag4ZnGa2", "space_group": "Immm", "property": "optical response and colour of a metal", "method": {"name": "r²SCAN", "program": "dft", "known_error": "In our tests on 21 metals, its reflectance near 633 nm missed the measured one by 4 percentage points in the median, but by 19 to 28 in copper, TiN and AuAl₂, and in an earlier test by 38 in VN."}, "notes": ["The spectrum is that of independent particles, without local fields or spin–orbit coupling. The free electrons' damping isn't calculated, but taken as 0.1 eV. The transitions between bands are smeared by 0.1 eV, and their lifetimes, which would smooth peaks and dips, are left out.", "A reflectance is a flat surface's at normal incidence, and the colour is that of its mirror reflection in daylight. They and ε are means over polarisations. The film is free-standing and has that mean ε, and the sunlight is AM1.5G. The sphere is far smaller than the wavelength, and a value for a range is a mean over photon energy.", "r²SCAN puts the filled d bands of Ag too high, so any transitions from them begin too low, in a true metal by some tenths of an eV.", "The lowest plasmon is taken as the first energy at which ε₁ rises through zero with an ε₂ under 2, or under 5 if that zero is sharp. The strongest peak of energy loss can lie far higher. Over 8 eV ε₁ often grazes zero, so the plasmon can be many eV wide, and another zero could have counted. Its energy hasn't been tested against measurement."], "values": {"unscreened_plasma_energy_of_free_electrons_eV": 7.04, "least_unscreened_plasma_energy_over_polarisations_eV": 6.84, "polarisation_of_plasmon_and_onset": "none, as they are those of the mean ε", "lowest_plasmon_eV": 10.23, "interband_onset_eV": null, "reflectance_percent": {"450 nm": 73, "550 nm": 70, "633 nm": 78, "650 nm": 79}, "permittivity_at_633_nm": {"ε1": -21, "ε2": 17}, "interband_ε2": {"0.5 eV": 103, "0.75 eV": 68, "1 eV": 61, "1.25 eV": 38, "1.5 eV": 25, "2 eV": 15, "3 eV": 9.3, "5 eV": 3.5}, "plasmonic_quality_−ε1/ε2_at_633_nm": 1.3, "colour_CIELAB": {"L*": 88, "a*": 3, "b*": 0, "C*": 3}, "sunlight_absorbed_by_an_opaque_piece_percent": 21, "daylight_through_a_10_nm_film_percent": 23, "width_of_hyperbolic_range_eV": 0.0, "absorption_of_a_small_sphere_in_water_um2_per_um3": {"400 to 700 nm": 12, "700 to 1350 nm": 2.1}, "mean_interband_ε2_from_800_to_2500_nm": 55}, "structure": {"cell": {"a": 2.87, "b": 4.766, "c": 17.269}, "sites": [["Ag", "4i", 0, 0, 0.1353], ["Ag", "4i", 0, 0, 0.4178], ["Zn", "2b", 0, 0.5, 0.5], ["Ga", "4j", 0.5, 0, 0.2765]], "relaxed_in": "r²SCAN", "starting_structure": "a calculated one from the Alexandria database"}, "ground_state": {"method": "r²SCAN", "program": "dft", "energy_above_hull_meV_per_atom": 53, "magnetic_order": "none"}, "notes_on_the_results": {"notes": ["The free electrons' plasma energy is 7.04 eV (6.8 along a, 6.9 along b and 7.3 along c). With the transitions between bands, the lowest plasmon lies at 10.23 eV, where the mean ε₁ rises through zero and ε₂, with the free electrons' part, is 1.3.", "The mean ε₂ of the transitions between bands is already over 1 at 0.3 eV, the lowest energy that is looked at, so no onset is given. A clear window, in which it stays under 1 just above the plasmon, is looked for only where the plasmon lies under 5 eV.", "At 633 nm, depending on the polarisation, it reflects 82% along a, 77% along b and 73% along c, a contrast of 9 points.", "The absorption of a small sphere of it in water has no strong, clear peak between 0.5 and 5 eV, but rises to 161 μm² per μm³ by 5 eV. The sphere's plasmon needs ε₁ near −3.5 and a small ε₂."]}, "run_times": {"this_property": ["r²SCAN single point with independent-particle optics (7 atoms, 560 k-points, 140-point k-mesh for the optics, 94 bands, k·p interpolation between the k-points): 94 s on 4 vCPUs (AMD EPYC)."]}}